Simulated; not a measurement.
{"formula": "Y2(CN2)3", "space_group": "R-3c", "property": "point defect", "of": {"defect": "interstitial Li"}, "method": {"name": "r²SCAN supercell at one k-point, searched from several starting structures in PBEsol, corrected for its size, and set against HSE06's band edges", "program": "VASP 6.6.1, with our DFT code for the band edges and the permittivity, and pydefect 0.10.1 for the correction"}, "notes": ["Charges from +1 to −1 were calculated, in a supercell of 66 atoms whose images lie 10.6 Å apart. There, at one mean-value k-point, away from Γ, VASP relaxed seven defect structures with PBEsol, and then, with r²SCAN, the best at each charge that the defect held. A relaxation stops, often at its first step in the second functional, once it is predicted to gain under 4 meV more in the first or 8 meV in the second, and that gain is counted. One that runs out of steps may have up to 50 meV left. The size correction (after Kumagai and Oba) uses a static permittivity of 6.0 to 12.7 by axis.", "Only its likeliest places were calculated, so a lower one may have been missed. Only the nearest neighbours are listed, so longer bonds may be left out. HSE06 often makes so wide a gap too narrow, by a few tenths of an eV or, in the widest, by over 2 eV, so levels may lie further from one edge or both than is given, and one just inside the true gap may be missed. The edges' error also passes into the formation energies of charged states, and of those with a shallow or localised carrier.", "The remaining notes are on the crystal's structure and ground state.", "The gap in r²SCAN is typically 20 to 30% too narrow, by our tests."], "caution": "Some of these results are doubtful; see the notes after them.", "structure": {"cell": {"a": 6.451, "c": 29.738}, "sites": [["Y", "12c", 0, 0, 0.1635], ["C", "18e", 0.2926, 0, 0.25], ["N", "36f", 0.0065, 0.4143, 0.9553]], "relaxed_in": "r²SCAN", "starting_structure": "a calculated one from the Materials Project"}, "values": {"host_band_gap_eV": 5.22, "stable_charges": [1, 0], "further_charges_may_be_stable": true, "transition_levels": [{"charges": "+1/0", "above_valence_band_eV": null, "below_conduction_band_eV": null}], "formation_energy_with_fermi_level_at_valence_band_top_eV": {"+1": -2.51, "0": null}, "formation_energy_with_fermi_level_in_mid_gap_eV": 0.1, "growth_for_these_energies": {"chemical_potentials_from_elements_at_0_K_eV": {"Li": -1.32}, "in_equilibrium_with": ["elemental C", "solid YN from the Materials Project", "solid Li₂CN₂ from the Materials Project"]}, "unpaired_electrons": {"+1": 0, "0": 1}}, "ground_state": {"method": "r²SCAN", "program": "our DFT code", "energy_above_hull_meV_per_atom": 7, "magnetic_order": "none"}, "notes_on_the_results": {"notes": ["Aligned by the mean electrostatic potential, HSE06's valence-band top lies 0.50 eV below r²SCAN's, and its conduction-band bottom 0.30 eV above r²SCAN's, whose gap is 4.42 eV with the supercell's settings. Unless it is said below, a deep level stays put while those edges move, so its depth changes by that edge's shift.", "It isn't known whether the defect can turn negative.", "At a charge of +1, it has 3 N at 2.18 to 2.60 Å. At a charge of 0 the defect has the localised electron. 27% of its orbital is on one C, with 41% in all on two N and 14% in all on two Y nearby. The C's 2 bonds to N, of 1.23 Å, lengthen by 0.07 Å. The angle between those two bonds closes from 179° to 142°. Farther out, one Li at 3.16 Å moves most, by 0.55 Å inwards.", "By these energies the crystal can't form from N₂ at 1000 K and 1 bar (−1.03 eV for N), so the growth that needs the least of that gas is taken, whether or not it is the best. From its element at 0 K, whatever else that would form, it costs 1.32 eV less.", "The following capture's numbers are only for information, and aren't settled, since the energy of one of its two charges isn't. At a charge of 0 the defect can capture a hole from the valence-band top, which frees 3.90 eV. The atoms then move, by 3.6 amu^½ Å in mass-weighted distance, and give 2.24 eV to phonons, so the emission peaks at 1.66 eV. Of that relaxation, 0.33 eV is the correction for the cell's size, mostly for the ions' polarisation beyond it. The motion and its forces are only those within the cell. By the forces that set off that motion, the phonons' mean energy is 94 meV, and so the Huang–Rhys factor is 24. That makes the band 1.08 eV wide at half its height in the cold, and 1.11 eV at 300 K. The two states' parabolas cross 0.31 eV up, which is the classical barrier to capture without light. Any error in HSE06's gap passes into these energies.", "At a charge of 0 the electron is loosely trapped. In our tests such ones came out up to 1.1 eV deeper than in HSE06, so that charge's energy and levels aren't settled.", "These numbers aren't settled, and are only for information. With the Fermi level at the valence-band top, the formation energy came out at 1.39 eV at a charge of 0. A localised carrier's energy is from an orbital of the distorted cell without it, and moves with its band edge from r²SCAN to HSE06. Counted from the valence-band top, the runs put the level (+1/0) at 3.90 eV.", "With the Fermi level less than 2.51 eV above the valence-band top its energy is below zero, so it would form until it had pushed the Fermi level back.", "The remaining notes are on the crystal's structure and ground state.", "The crystal lies 7 meV per atom above another structure of this formula, one built by analogy with a form of Tm₂C₃N₆, in space group C2/m."], "on_the_method": {"known_error": "This sort of defect wasn't checked systematically, but donors' levels deeper than 0.1 eV were 0.4 eV from measured ones on average, and anion vacancies' 0.6 eV; formation energies were 0.5 eV off for Schottky and Frenkel pairs, nearly all in halides, and a like calculation of neutral oxygen vacancies was 0.8 eV off."}}, "run_times": {"this_property": ["Our DFT code, r²SCAN single point (22 atoms, 36 k-points): 7 s on 4 vCPUs (AMD EPYC).", "Our DFT code, HSE06 single point with band energies (22 atoms, 25 k-points, bands at 4 k-points): 77 s on 16 vCPUs (AMD EPYC).", "Our DFT code, r²SCAN single point with band energies (22 atoms, 64 k-points, bands at 4 k-points): 10 s on 4 vCPUs (AMD EPYC).", "Our DFT code, r²SCAN DFPT Γ-point phonons, permittivity and Born charges with their ground state (22 atoms, 36 k-points, further k-points of its own for the field's response): 47 s on 16 vCPUs (Intel Xeon).", "pydefect, finite-size charge corrections, 13 runs: 2 to 4 s each on 4 vCPUs (Intel Xeon), summing to 32 s.", "Its runs, timed or not, include those on the perfect crystal, and any on an element, but not those behind its hull of competing phases."]}}